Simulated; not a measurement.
{"formula": "LaCoNi2", "space_group": "R-3m", "property": "magnetic moments under pressure", "method": {"name": "r²SCAN, from cells of slightly less and more volume with the shape and atoms relaxed, at 0 K", "program": "dft", "known_error": "In our tests of r²SCAN on three strongly magnetic metals, the net moment's fall with pressure was within 12% of the measured one in two of them, but three times too small in YFe₂, and in 29 crystals whose d ln m/d ln V was 1 or more, another meta-GGA found no magnetic order in half, and typically differed by a factor of two in the rest."}, "notes": ["The remaining notes are on the crystal's structure and ground state.", "r²SCAN puts the magnetic metals Cr, Fe and Co too low in energy beside many of their compounds, so one that has been made can seem unstable, most of all where that element is among its competing phases.", "r²SCAN can give a metal moments that are too large, or that the real one lacks, and can choose the wrong order."], "structure": {"cell": {"a": 4.075, "c": 14.691}, "sites": [["La", "3a", 0, 0, 0], ["Co", "3b", 0, 0, 0.5], ["Ni", "6c", 0, 0, 0.193]], "relaxed_in": "r²SCAN", "starting_structure": "a calculated one from the Alexandria database"}, "values": {"log_moment_slope_with_log_volume": 0.61, "hydrostatic_bulk_modulus_GPa": 97.5}, "ground_state": {"method": "r²SCAN", "program": "dft", "energy_above_hull_meV_per_atom": 42, "magnetic_order": "antiferromagnetic"}, "notes_on_the_results": {"notes": ["With 2% less and more volume (steps of 0.02 in ln V), and the shape and atoms relaxed, in the same magnetic order, the pressure changes by +2.02 and −1.88 GPa, which is a bulk modulus of 97.5 GPa. Each 1% of volume changes a by 0.28% and c by 0.43%.", "The integral of the spin density's size, which is 0.88 μB per atom, changes by −1.23% when squeezed and by +1.22% when stretched, so d ln m/d ln V is 0.61."]}, "run_times": {"this_property": ["r²SCAN relaxation in a fixed cell, 5 runs (8 atoms, 722 k-points, spin-polarised): from 13 s (1 step) to 34 s (3 steps) on 16 vCPUs, summing to 1.8 min."]}}